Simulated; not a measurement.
{"formula": "La3O3S", "space_group": "R-3", "property": "electronic permittivity and Born charges", "method": {"name": "HSE06 perturbation theory, with the ions held, on the structure from r²SCAN", "program": "dft", "known_error": "In our tests of HSE06 on 19 crystals without moments, the electronic permittivity was typically 2% from the measured one, and at worst 35% too low."}, "notes": ["The indices and the reflectance, at normal incidence, hold well below the gap and above the vibrations, and the polarisability is by Clausius and Mossotti's relation. A single permittivity is a mean over directions, and the single index and the reflectance follow from the mean electronic permittivity. The principal indices are listed lowest first, and the birefringence is their spread.", "Tensors have x along a and y in the plane of a and b, and a Born tensor is that of the atom at its site's listed position, with a row for each direction of the field.", "The structure's stability wasn't tested in HSE06."], "caution": "Some of these results are doubtful; see the notes after them.", "values": {"electronic_permittivity": 6.26, "refractive_index": 2.5, "principal_refractive_indices": [2.425, 2.541, 2.541], "birefringence": 0.116, "reflectance_below_the_gap": 0.184, "electronic_polarisability_Å3_per_formula_unit": 22.5, "electronic_permittivity_tensor": [[6.46, 0, 0], [0, 6.46, 0], [0, 0, 5.88]], "born_charges_e": [{"site": "La", "mean": 3.89, "tensor": [[3.78, -0.03, -0.03], [-0.03, 3.89, -0.11], [-0.09, -0.24, 3.99]]}, {"site": "O", "mean": -3.06, "tensor": [[-2.82, 0.26, -0.03], [0.27, -3.12, 0.49], [0, 0.1, -3.24]]}, {"site": "S", "mean": -2.5, "tensor": [[-2.61, 0, 0], [0, -2.61, 0], [0, 0, -2.26]]}]}, "structure": {"cell": {"a": 7.016, "c": 20.788}, "sites": [["La", "18f", 0.0003, 0.3334, 0.26], ["O", "18f", 0.0007, 0.6684, 0.6235], ["S", "6c", 0, 0, 0.1667]], "relaxed_in": "r²SCAN", "starting_structure": "a calculated one from the Alexandria database"}, "ground_state": {"method": "r²SCAN", "program": "dft", "energy_above_hull_meV_per_atom": 20, "magnetic_order": "none"}, "notes_on_the_results": {"notes": ["Where the gap without exact exchange is narrow or closed, as it is here, HSE06's electronic permittivity can be far off.", "The remaining notes are on the crystal's structure and ground state.", "In r²SCAN, a gap as narrow as this crystal's is often half the real one, or less."]}, "run_times": {"this_property": ["HSE06 single point (14 atoms, 3×3×3 k-mesh): 15 s on 16 vCPUs (AMD EPYC).", "HSE06 DFPT permittivity and Born charges with their ground state (14 atoms, 3×3×3 k-mesh, further k-points of its own for the field's response): 63 s on 32 vCPUs (AMD EPYC).", "Together these used 38 vCPU-minutes."]}}